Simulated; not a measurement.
{"material": "amorphous Ta₅₂Ga₂₆Bi₂₂ oxide", "nominal_atomic_percent": {"Bi": 7.28, "Ga": 8.61, "O": 66.89, "Ta": 17.22}, "how_its_cells_were_made": "The learned potential PET-MAD-S 1.6 cooled 6 melts of about 101 atoms (starting temperature 3800 to 4300 K) at 84 to 95 K/ps, with its pressure corrected to DFT's, to 45% of their starting temperature, and then to 300 K in a few ps. VASP, in r²SCAN+rVV10 without spin, then relaxed each glass's atoms and volume at 0 K. Springs kept the hot anions from pairing. So fast a quench leaves more disorder than a real glass has, and the composition may really crystallise or unmix.", "cell": "Number 4 of 6. One cell's values scatter about the glass's.", "atoms_in_the_cell": {"Bi": 7, "Ga": 8, "O": 65, "Ta": 17}, "structure": {"method": "A learned potential's quench, last relaxed in r²SCAN+rVV10 by our DFT code.", "cubic_cell_side_angstrom": 11.152, "positions_angstrom": {"Bi": [[5.01, 3.35, 10.12], [8.63, 7.7, 6.82], [4.77, 0.82, 5.13], [10.08, 2.63, 10.98], [3.23, 2.62, 2.12], [8.54, 6.47, 10.74], [5.23, 5.89, 1.28]], "Ga": [[7.89, 3.78, 1.59], [10.26, 8.23, 3.39], [7.59, 9.75, 3.95], [10.6, 1.79, 7.21], [1.98, 11.07, 7.2], [1.14, 8.27, 6.61], [3.43, 5.37, 8.08], [6.05, 5.56, 6.62]], "O": [[3.63, 3.14, 5.3], [3.07, 3.83, 9.1], [7.37, 10.99, 5.31], [8.96, 8.7, 4.59], [4.04, 6.87, 3.67], [3.46, 5.7, 6.31], [2.26, 0.28, 2.34], [1.25, 7.11, 5.24], [10.39, 6.02, 6.39], [3.69, 10.94, 7.63], [10.05, 4.03, 4.68], [8.65, 9.78, 7.67], [8.02, 2.74, 4.07], [0.84, 3.2, 0.57], [9.58, 8.64, 1.7], [3.32, 11.0, 10.45], [9.65, 1.49, 5.58], [1.24, 6.08, 11.01], [4.89, 1.75, 8.91], [9.66, 3.28, 2.03], [8.66, 4.23, 10.97], [10.62, 8.5, 7.38], [0.06, 8.44, 9.86], [7.22, 2.14, 1.2], [9.75, 3.44, 7.34], [1.23, 1.64, 6.88], [5.37, 5.1, 8.24], [4.55, 1.9, 0.68], [9.87, 0.65, 2.36], [7.72, 7.53, 8.98], [7.38, 2.26, 6.83], [9.55, 10.46, 10.61], [0.21, 3.54, 9.32], [9.51, 0.77, 8.25], [6.14, 8.71, 4.24], [0.83, 10.32, 0.64], [3.93, 10.05, 4.41], [2.64, 8.92, 2.67], [0.98, 4.13, 6.41], [7.85, 5.15, 6.43], [1.85, 4.56, 4.11], [7.14, 5.35, 1.93], [3.24, 4.13, 0.44], [4.37, 4.25, 2.89], [10.62, 6.45, 3.35], [5.2, 9.03, 9.34], [5.05, 1.33, 3.1], [0.68, 10.78, 8.49], [4.58, 10.21, 1.68], [9.76, 5.87, 9.02], [1.45, 9.94, 5.82], [2.57, 0.91, 4.89], [6.07, 0.06, 10.79], [0.23, 9.72, 3.33], [5.63, 7.9, 1.65], [5.96, 7.36, 7.08], [2.7, 8.45, 0.0], [6.35, 6.22, 10.54], [0.59, 2.19, 3.9], [1.44, 5.78, 8.55], [6.39, 11.07, 7.91], [5.71, 4.9, 4.99], [7.27, 10.68, 2.4], [2.17, 8.33, 8.09], [3.76, 6.7, 9.42]], "Ta": [[3.92, 5.15, 4.53], [0.29, 5.56, 4.76], [10.25, 10.3, 1.21], [1.72, 4.35, 10.49], [8.43, 3.49, 5.81], [6.06, 0.66, 1.44], [7.88, 0.37, 7.01], [10.28, 9.89, 8.84], [9.86, 2.17, 3.58], [2.82, 10.15, 0.87], [4.68, 8.61, 3.11], [5.71, 7.3, 8.97], [4.87, 11.02, 9.2], [1.78, 7.57, 9.78], [10.91, 4.96, 7.94], [2.0, 10.33, 3.87], [1.8, 2.77, 5.3]]}}, "density": {"method": "The volume that VASP's r²SCAN+rVV10 gave after the learned potential's quench.", "known_error": "It was 4% from the measured density (root mean square) in 45 oxide glasses and dense films.", "g_per_cm3": 7.35}, "thermal_conductivity": {"method": "Calculated by the harmonic theory of Allen and Feldman, in r²SCAN+rVV10 without spin, by our plane-wave PAW DFT code. That relaxed the cell's atoms again at its volume, to 0.003 eV/Å, and found its force constants by perturbation theory, at 500 eV and Γ. They were interpolated to 4×4×4 wavevectors, with the long-ranged forces of the Born charges. A mode's diffusivity sums its couplings to the others by the heat flux, and we gave that sum's delta function a Gaussian's standard deviation of 1.1 meV, which is four spacings of the lower half of the modes. The modes have Bose–Einstein statistics, and the structure is frozen at every temperature. Anharmonicity, the long free paths of sound waves, any electrons' heat and a film's interfaces are left out.", "known_error": "It usually reads low, and it failed its check on films. For about 55 bulk oxide glasses at room temperature, it gave a median 0.8 of the measured value, and 0.65 to 1.1 for eight in ten. About a quarter of those were measured as diffusivities, which we multiplied by our own heat capacities. For 19 oxide and nitride films the median was 0.8 too, but that range was 0.5 to 1.6, and it predicted the changes between one laboratory's films no better than assuming none. In–Zn and In–Ga–Zn oxides read 0.45 to 0.75, and no oxide of Hf or Zr could be checked. Other temperatures are nearly unchecked, and the cold values can be much lower still, as Si₃N₄'s was at 100 K.", "at_300_k_w_per_m_k": 0.584, "along_x_y_and_z_at_300_k_w_per_m_k": [0.554, 0.616, 0.581], "by_temperature_w_per_m_k": {"100 K": 0.312, "150 K": 0.412, "200 K": 0.487, "250 K": 0.543, "300 K": 0.584, "400 K": 0.637, "500 K": 0.668, "600 K": 0.687}}, "dielectric_response": {"method": "Perturbation theory in r²SCAN+rVV10 by our DFT code, on a shifted 2×2×2 mesh, with the ions' part from the harmonic modes at Γ. One soft mode can dominate that part in a cell.", "known_error": "These weren't themselves checked against measurements. In 356 oxide cells both constants were a median 2% above those of a method in VASP, whose static constant erred by about 25% against measured oxides. That one was 1.6 to 1.8 times too high for five of nine films with much La or Zr, and only 0.4 to 0.6 of the four highest measured constants, those of Nb₂O₅, SrTa₂O₆, LaLuO₃ and a bismuth borate.", "electronic_dielectric_constant": 4.27, "static_dielectric_constant": 20.2, "mean_born_charges_e": {"Bi": 4.09, "Ga": 3.15, "O": -2.4, "Ta": 6.02}}, "run_times": ["r²SCAN+rVV10 relaxation, perturbation theory with a field and Allen–Feldman sums in our DFT code (97 atoms): 622 s on 16 vCPUs (AMD EPYC)."]}